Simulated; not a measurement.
{"step": "Cl2* → 2 Cl*", "face": "NiSi₂(111)", "about": "Part of a network of reactions for the thermal atomic layer deposition of NiSi2 on itself. The slab was cut from the crystal at rev-vdW-DF2's lattice (a = 5.437 Å), and is 10.9 Å thick, with its lowest 50% of atoms held and Si outermost. In rev-vdW-DF2 it had the lowest surface energy of 18 endings of 9 low-index faces that aren't polar, each in its smallest cell, at chemical potentials midway between those of the film's equilibria with its two neighbouring solids. In rev-vdW-DF2's tests of this slab with Cl, CO and an adatom, a finer k-mesh than the energies' moved an energy of adsorption by up to 0.02 eV (2.5%), a wider cell (where the site was the same) by 0.009 eV (1.1%), and more held layers by 0.01 eV (1.2%), where the percentages are of those energies' mean size.", "method": "Plane-wave PAW DFT in our DFT code. rev-vdW-DF2 made the structures and vibrations, from starts that learned potentials proposed, and r²SCAN+rVV10, optB88-vdW and RPBE are single points on those structures. optB88-vdW is close kin to rev-vdW-DF2, so their agreement shows little, and RPBE has no dispersion, so it binds large fragments too weakly. A star marks what is adsorbed. Each fragment is alone in its cell on a clean face, where a film that grows is crowded and rough. Energies are electronic, with no zero-point energy unless they say so. The slab is Ni36Si72, with its lowest 54 atoms held, in a cell of 1.15 nm² by 27.5 Å, with a dipole correction. Its k-mesh is 2×2 shifted for structures and 3×3 shifted for energies, which are extrapolated from a Gaussian smearing of 0.2 eV. Each energy had a search for lower electronic states. rev-vdW-DF2's also tested for a magnet, and the other methods have spin only where it found one. Wavenumbers are with the slab held still, so by the reduced mass the stretch of a bond to one of its atoms is too low, by up to about half where that atom is much the lighter. Reactants and products are each at their lowest found, and apart, from runs that aren't among those timed here. Free molecules and solids were relaxed in rev-vdW-DF2 too, in cells and meshes of their own, and each method has one cutoff for them and the slab. Atoms count as bonded within 1.22 times the sum of their covalent radii plus 0.1 Å, and hollows of different stacking aren't told apart.", "search": "The learned potential PET-MAD began 18 scans and 40 guesses with the bonds half made, and refined the lowest, which it also tried at 24 other places. Another learned potential climbed from 32 copies of the lowest tops. DFT tried 1 of the lowest paths, and a lower one may exist. Moves between sites and conformers are taken to be faster than the step. One calculator jumped between all these structures, which is the likely cause of any warning on its trajectory's energy.", "known_errors": ["Against 15 barriers of small molecules on Ru, Rh, Ir and NiAl, derived from measurements (three are those of functionals that match molecular beams, one of them RPBE), the mean absolute error was 0.41 eV (46% of the mean size) in rev-vdW-DF2, 0.50 (55%) in r²SCAN+rVV10, 0.35 (39%) in optB88-vdW and 0.16 (18%) in RPBE. On average rev-vdW-DF2 put the 7 from the gas 0.56 eV (77%) too low, the 5 splittings on the surface 0.29 eV (31%) too low and the 3 recombinations 0.28 eV (22%) too high. In rev-vdW-DF2, 29 differences between them of over 0.2 eV (0.87 on average) were 58% off, and 86% had the right sign. So rev-vdW-DF2 missed our pass mark (0.2 eV and 25%, with differences under 50% off and 85% right in sign). RPBE met it. Trends between faces are barely tested. No measured case had a halogen, a precursor or a large ligand, or was on Mo or a silicide.", "A random 162 steps were searched again on PET-MAD alone, about three times as hard and from another seed. In rev-vdW-DF2 its top was over 0.1 eV lower (about 14% of a typical barrier) in 24, and that much higher in 11. Only 10 of the lower ones were converged saddles that lead to the products, and those were at most 0.5 eV lower.", "As a test of the program alone, VASP made r²SCAN+rVV10 single points on the same structures for 1099 steps of smaller fragments without spin. Its barriers differed from our DFT code's by a mean 0.004 eV (0.6% of their mean size), and by at most 0.03."], "outcome": "On the lowest proposed path DFT found no saddle, and its start relaxed straight to the products. The top is no stationary point: DFT relaxed it with its reacting coordinates held where PET-MAD's path was highest, and with springs on any other bond within the adsorbate that was about to part. Its distances from the slab were held too, as a first relaxation slid away from that point or was otherwise unsound.", "top_above_the_free_molecule_eV": {"rev-vdW-DF2": -0.28, "r²SCAN+rVV10": -0.26, "optB88-vdW": -0.35, "RPBE": 0.12, "range": "0.47 eV, 186% of their mean size (0.09 eV without RPBE)", "signs": "differ, but only by RPBE's"}, "rates": {"about": "By transition-state theory, at kT/h over the highest in free energy of the top and the two sides, with no tunnelling, diffusion or count of equivalent paths. Where two fragments meet, a constant is per site, and is to be multiplied by both coverages. The adsorbate's atoms vibrate harmonically on a rigid slab, with imaginary modes and those under 50 cm⁻¹ raised to that, which understates the entropy of what is loosely bound.", "°C": [200, 300, 400], "backward": {"rev-vdW-DF2_zero_point_change_to_the_top_eV": -0.02, "rev-vdW-DF2_prefactor_over_the_top_at_300_°C_per_s": "2.1e+13", "log10_rate_constant_per_s": {"rev-vdW-DF2": [-29.4, -21.9, -16.6], "r²SCAN+rVV10": [-34.1, -25.8, -19.9], "optB88-vdW": [-29.6, -22.1, -16.8], "RPBE": [-28.6, -21.2, -16.1], "range": [5.5, 4.6, 3.8], "range_without_RPBE": [4.7, 3.9, 3.3]}}}, "in_rev-vdW-DF2": {"apart": {"Cl*": "Cl to 1 Si"}, "along_the_path": {"top": {"eV_against_the_top_on_the_structures_mesh": 0.0, "parting_Cl1–Cl2_Å": 2.04, "bonded": "no bond to the slab"}, "after": {"eV_against_the_top_on_the_structures_mesh": -3.93, "parting_Cl1–Cl2_Å": 3.93, "bonded": "Cl to 1 Si (×2)"}}, "at_the_top": {"bonds_to_the_slab_Å": "none, and the nearest contact is 3.44 Å", "own_bonds_Å": {"Cl1–Cl2": 2.04}, "bader_charge_e": -0.17, "bader_charges_e": {"Cl1": -0.08, "Cl2": -0.08}, "work_function_eV": {"clean": 4.74, "with_it": 5.03}, "largest_move_of_a_slab_atom_Å": 0.05, "wavenumbers_cm-1": "77i 56i 21 25 42 347", "structure_Å": "Cl1 0.00 0.00 3.24; Cl2 1.66 1.13 2.85"}}, "notes": ["Cl2* has no energy, as it relaxed to 2 Cl*.", "No barrier was sought between the gas and its adsorbed state."], "run_times": ["a search for a fragment's poses with the learned potential PET-MAD (110 atoms): 377 s on 16 vCPUs (Intel Xeon).", "a search for a step's saddles with the learned potential PET-MAD (110 atoms): 2,344 s on 16 vCPUs (AMD EPYC).", "rev-vdW-DF2 search for a saddle and its ends in our DFT code, with the learned potential PET-MAD choosing the steps, 2 runs (110 atoms): 1,143 to 1,628 s each on 16 vCPUs (AMD EPYC).", "rev-vdW-DF2 relaxation of a slab in our DFT code (108 atoms): 33 s on 16 vCPUs (AMD EPYC).", "rev-vdW-DF2 single point on a slab in our DFT code, with a search for lower electronic states, 3 runs (108 to 110 atoms): 26 to 401 s each on 16 vCPUs (AMD EPYC).", "r²SCAN+rVV10 single point on a slab in our DFT code, with a search for lower electronic states, 2 runs (108 to 110 atoms): 128 to 435 s each on 16 vCPUs (AMD EPYC, Intel Xeon).", "optB88-vdW single point on a slab in our DFT code, with a search for lower electronic states, 2 runs (108 to 110 atoms): 47 to 54 s each on 16 vCPUs (AMD EPYC).", "RPBE single point on a slab in our DFT code, with a search for lower electronic states, 2 runs (108 to 110 atoms): 44 to 45 s each on 16 vCPUs (AMD EPYC).", "searches for saddles and their ends with a learned potential, and not DFT (110 atoms): 28 s on one shared H100.", "rev-vdW-DF2 relaxation of a held top in our DFT code, with the learned potential PET-MAD choosing the steps (110 atoms): 97 s on 16 vCPUs (AMD EPYC).", "rev-vdW-DF2 force constants of an adsorbate by finite differences in our DFT code (110 atoms): 384 s on 16 vCPUs (Intel Xeon)."]}